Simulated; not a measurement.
{"material": "amorphous Pr₀.₆Mg₀.₄O₁.₃ on GaN", "family": "amorphous insulators on GaN and silicon carbide", "design": {"channel": "GaN", "host": "Pr", "guest": "Mg", "share": 0.4, "nitrogen": 0}, "what": "one cell of amorphous Pr₀.₆Mg₀.₄O₁.₃", "formula": "Mg17Pr26O56", "method": "Quenched from the melt with the learned potential PET-MAD, which also gave the vibrations, and relaxed with its cell in r²SCAN (our DFT code). The gap with vibrations is from one snapshot, so its difference from the gap at rest is noisy. A gap is at Γ. It passes over one filled level for every 20 anions, and up to as many empty ones that are spread over fewer than ten atoms. The optical permittivity is from r²SCAN in VASP.", "check_against_measurements": {"summary": "Barriers for holes were compared with 18 photoemission values from three groups, mostly of simple oxides on GaN. A change of insulator within one group's values was 0.63 eV off, against 1.03 eV for predicting no change, but among the metal oxides alone it was hardly better than predicting no change. Barriers for electrons failed the same check (1.6 eV off, no better than no change), and oxynitrides, the interface's own dipole and the other properties are unchecked.", "properties": {"barrier for holes": {"bar": "missed, with an error in a change of 0.63 eV, where 0.5 was allowed and predicting no change gives 1.03", "least_change_taken_as_resolved": "0.65 eV"}}, "failed": {"barrier for electrons": "an error in a change of 1.63 eV, against a bar of 0.50 and 1.60 for predicting no change"}}, "known_limit": "Against 12 measured cases on GaN and SiC, ten of this method's conduction edges were within about 0.8 eV, as often high as low. MgO's was about 3 eV too low, and that of an oxide of Al and Ti 1.5 eV too high. So a change in the barrier for electrons between insulators was no better than predicting none. Where our DFT code holds a lanthanide's 4f shell in the core, it uses pslibrary's PAW files with an added f projector. That projector was set by agreement with VASP, so a repeat in VASP isn't wholly independent.", "caveats": ["The learned potential treated Pr as La. DFT has Pr with its 4f shell in the core, so the edges leave out any 4f levels.", "By our own rule, a cell is partly crystallised if its cations' strongest Bragg peak is over half a perfect crystal's. Glassy ones have 0.15 to 0.4 of it, and some lie between.", "The hybrid's gaps of these glasses can miss those of real films by about 2 eV either way. Silica's is 9.9 eV against a measured 8.9 (Afanas'ev and Stesmans, 2000), and MgO's barriers on GaN are 2.3 eV for holes and 0.1 for electrons, against a measured 1.2 and 2.8 (Supardan and colleagues, 2019)."], "quench_ps": 13.8, "partly_crystallised": false, "density_g_cm3": 5.139, "optical_permittivity_zz": 3.683, "gap_ev": {"r2scan": 3.164, "hse06": 4.078, "dielectric_dependent_pbe0": 4.985, "dielectric_dependent_pbe0_with_vibrations": 4.829}, "cations": {"Mg": {"anions_around": 4.235, "median_bond_angstrom": 2.002}, "Pr": {"anions_around": 5.923, "median_bond_angstrom": 2.409}}, "largest_force_left_ev_angstrom": 0.02, "structure_from_learned_potential": {"lattice_angstrom": [[11.765, 0.0, 0.0], [0.0, 11.765, 0.0], [0.0, 0.0, 11.765]], "sites_fractional": [["O", 0.0839, 0.2997, 0.5608], ["Mg", 0.9811, 0.2215, 0.4563], ["Mg", 0.671, 0.0091, 0.7975], ["Mg", 0.745, 0.8276, 0.2062], ["O", 0.3323, 0.3382, 0.2512], ["O", 0.1745, 0.2921, 0.0821], ["Pr", 0.2365, 0.6146, 0.7075], ["Mg", 0.4867, 0.2159, 0.3915], ["Mg", 0.0593, 0.2736, 0.2069], ["Pr", 0.4692, 0.5517, 0.8962], ["O", 0.8004, 0.978, 0.1613], ["O", 0.499, 0.5597, 0.4513], ["Mg", 0.0419, 0.8405, 0.8008], ["Pr", 0.4373, 0.0982, 0.6369], ["O", 0.443, 0.6378, 0.699], ["O", 0.0925, 0.1674, 0.3354], ["O", 0.8607, 0.4358, 0.4333], ["O", 0.6129, 0.8634, 0.8364], ["Pr", 0.8871, 0.2222, 0.7848], ["O", 0.297, 0.2044, 0.7968], ["Pr", 0.366, 0.0356, 0.9277], ["Mg", 0.8177, 0.0888, 0.0456], ["O", 0.103, 0.4194, 0.2778], ["O", 0.6121, 0.3171, 0.3311], ["O", 0.1402, 0.7195, 0.8577], ["Pr", 0.1569, 0.1369, 0.6865], ["O", 0.5939, 0.1352, 0.4938], ["Pr", 0.6757, 0.9457, 0.4823], ["O", 0.7649, 0.9546, 0.6684], ["Mg", 0.554, 0.8178, 0.9749], ["O", 0.886, 0.9355, 0.444], ["O", 0.5353, 0.1077, 0.8108], ["Pr", 0.7127, 0.5749, 0.07], ["O", 0.25, 0.0424, 0.5261], ["Pr", 0.4824, 0.7605, 0.2094], ["O", 0.2993, 0.598, 0.2227], ["O", 0.7746, 0.1098, 0.888], ["Mg", 0.2278, 0.4412, 0.1588], ["O", 0.0555, 0.9473, 0.6766], ["Pr", 0.9495, 0.0282, 0.278], ["O", 0.8567, 0.5559, 0.7041], ["Pr", 0.5731, 0.0615, 0.1797], ["Pr", 0.7331, 0.7519, 0.7389], ["O", 0.2876, 0.9797, 0.7527], ["Pr", 0.9606, 0.5886, 0.8785], ["O", 0.6167, 0.6027, 0.2487], ["Mg", 0.2153, 0.9074, 0.6224], ["O", 0.2767, 0.5068, 0.0033], ["O", 0.904, 0.768, 0.8355], ["Mg", 0.9113, 0.9897, 0.6013], ["O", 0.4845, 0.9349, 0.0734], ["O", 0.8497, 0.1987, 0.3481], ["Pr", 0.2189, 0.6843, 0.0448], ["O", 0.3969, 0.2792, 0.5166], ["O", 0.3353, 0.4566, 0.7727], ["O", 0.6594, 0.7585, 0.0852], ["O", 0.4091, 0.113, 0.2843], ["O", 0.0856, 0.4837, 0.77], ["O", 0.8968, 0.1611, 0.5932], ["Mg", 0.7547, 0.2941, 0.2444], ["O", 0.8327, 0.4204, 0.163], ["O", 0.7172, 0.214, 0.0995], ["O", 0.5583, 0.454, 0.0564], ["O", 0.6687, 0.7433, 0.537], ["O", 0.2511, 0.7595, 0.5701], ["Pr", 0.9557, 0.5482, 0.2551], ["Pr", 0.5914, 0.2618, 0.9352], ["Pr", 0.2089, 0.6758, 0.3906], ["Pr", 0.2089, 0.3611, 0.882], ["O", 0.816, 0.3748, 0.8912], ["Mg", 0.1029, 0.1525, 0.0177], ["Pr", 0.4588, 0.7493, 0.5404], ["O", 0.0575, 0.1891, 0.8602], ["Mg", 0.7196, 0.4722, 0.7671], ["O", 0.8414, 0.7178, 0.2862], ["Mg", 0.3195, 0.1995, 0.15], ["O", 0.3539, 0.8183, 0.351], ["Mg", 0.85, 0.3131, 0.0422], ["Pr", 0.2262, 0.3395, 0.4283], ["O", 0.0378, 0.5972, 0.0756], ["Pr", 0.701, 0.5826, 0.4357], ["O", 0.6715, 0.4353, 0.5956], ["O", 0.5048, 0.9303, 0.5782], ["O", 0.2277, 0.0624, 0.0792], ["O", 0.2135, 0.5182, 0.5227], ["O", 0.9555, 0.183, 0.0961], ["O", 0.4526, 0.1811, 0.0474], ["Pr", 0.4714, 0.4404, 0.6194], ["O", 0.0901, 0.8675, 0.3202], ["O", 0.5693, 0.3965, 0.7982], ["O", 0.6111, 0.8909, 0.2937], ["Pr", 0.9938, 0.4937, 0.5728], ["Pr", 0.2545, 0.9906, 0.3372], ["Mg", 0.9526, 0.7905, 0.3907], ["O", 0.419, 0.7169, 0.0076], ["Pr", 0.4852, 0.4591, 0.2478], ["O", 0.6769, 0.6008, 0.8748], ["O", 0.0154, 0.6448, 0.4385], ["Pr", 0.7325, 0.2753, 0.5018]]}, "structure_after_r2scan": {"lattice_angstrom": [[11.869, 0.325, -0.212], [0.325, 11.823, 0.158], [-0.212, 0.158, 11.466]], "sites_fractional": [["O", 0.0794, 0.3034, 0.5686], ["Mg", 0.965, 0.256, 0.4501], ["Mg", 0.6744, 0.0162, 0.7952], ["Mg", 0.754, 0.8335, 0.196], ["O", 0.3403, 0.3296, 0.2654], ["O", 0.1751, 0.2907, 0.0821], ["Pr", 0.2389, 0.6091, 0.7052], ["Mg", 0.4728, 0.2241, 0.3792], ["Mg", 0.0623, 0.2714, 0.2064], ["Pr", 0.4684, 0.5471, 0.8991], ["O", 0.8049, 0.9832, 0.1561], ["O", 0.4971, 0.5561, 0.453], ["Mg", 0.0415, 0.835, 0.7992], ["Pr", 0.4294, 0.0918, 0.6282], ["O", 0.4378, 0.6294, 0.7016], ["O", 0.0825, 0.1689, 0.3415], ["O", 0.874, 0.4222, 0.438], ["O", 0.6137, 0.874, 0.8316], ["Pr", 0.889, 0.2411, 0.7834], ["O", 0.2919, 0.1997, 0.7868], ["Pr", 0.3699, 0.0419, 0.924], ["Mg", 0.8218, 0.0975, 0.0417], ["O", 0.1035, 0.4096, 0.283], ["O", 0.6026, 0.3227, 0.3318], ["O", 0.1443, 0.7113, 0.8557], ["Pr", 0.145, 0.1319, 0.6813], ["O", 0.5868, 0.1246, 0.4855], ["Pr", 0.6675, 0.9345, 0.4839], ["O", 0.766, 0.9553, 0.668], ["Mg", 0.555, 0.8136, 0.9648], ["O", 0.8763, 0.9311, 0.445], ["O", 0.5337, 0.114, 0.8049], ["Pr", 0.7046, 0.5728, 0.0766], ["O", 0.2486, 0.0455, 0.5213], ["Pr", 0.4951, 0.7737, 0.2074], ["O", 0.2877, 0.5854, 0.2326], ["O", 0.7723, 0.1282, 0.879], ["Mg", 0.2203, 0.4367, 0.1629], ["O", 0.0564, 0.9467, 0.6758], ["Pr", 0.942, 0.0372, 0.2915], ["O", 0.8516, 0.5638, 0.6981], ["Pr", 0.5757, 0.0642, 0.1763], ["Pr", 0.7363, 0.7557, 0.7424], ["O", 0.2899, 0.9752, 0.7539], ["Pr", 0.9676, 0.5833, 0.8841], ["O", 0.6126, 0.6041, 0.2551], ["Mg", 0.2176, 0.9073, 0.6216], ["O", 0.2901, 0.4964, 0.0081], ["O", 0.9086, 0.7665, 0.8397], ["Mg", 0.9067, 0.9937, 0.6011], ["O", 0.4918, 0.9374, 0.0645], ["O", 0.8349, 0.201, 0.3484], ["Pr", 0.227, 0.673, 0.046], ["O", 0.4016, 0.2782, 0.5227], ["O", 0.3439, 0.4474, 0.7765], ["O", 0.6637, 0.7605, 0.0834], ["O", 0.4126, 0.103, 0.2815], ["O", 0.0907, 0.4829, 0.7717], ["O", 0.8968, 0.1665, 0.5954], ["Mg", 0.7402, 0.304, 0.2417], ["O", 0.8308, 0.4244, 0.1691], ["O", 0.7181, 0.2211, 0.0956], ["O", 0.5612, 0.4496, 0.0634], ["O", 0.6648, 0.7333, 0.5402], ["O", 0.2527, 0.7592, 0.5691], ["Pr", 0.9563, 0.5454, 0.258], ["Pr", 0.589, 0.2584, 0.9318], ["Pr", 0.2052, 0.6836, 0.3888], ["Pr", 0.2165, 0.3545, 0.8794], ["O", 0.8363, 0.3975, 0.8954], ["Mg", 0.1057, 0.1516, 0.0195], ["Pr", 0.4554, 0.7429, 0.5404], ["O", 0.0601, 0.1923, 0.8578], ["Mg", 0.7221, 0.4818, 0.7699], ["O", 0.848, 0.7157, 0.2764], ["Mg", 0.3235, 0.2004, 0.1517], ["O", 0.3523, 0.8151, 0.343], ["Mg", 0.8508, 0.3195, 0.0464], ["Pr", 0.2241, 0.3387, 0.4402], ["O", 0.0501, 0.582, 0.0806], ["Pr", 0.6975, 0.5667, 0.4467], ["O", 0.6765, 0.4211, 0.5972], ["O", 0.4969, 0.9218, 0.5698], ["O", 0.2342, 0.0604, 0.088], ["O", 0.2176, 0.5159, 0.5245], ["O", 0.9584, 0.1848, 0.0943], ["O", 0.4476, 0.1893, 0.0412], ["Pr", 0.4741, 0.4354, 0.6212], ["O", 0.0879, 0.8691, 0.3246], ["O", 0.5803, 0.404, 0.8018], ["O", 0.6219, 0.8966, 0.2875], ["Pr", 0.9963, 0.4976, 0.5769], ["Pr", 0.2528, 0.9925, 0.3269], ["Mg", 0.9496, 0.7903, 0.3866], ["O", 0.4247, 0.7135, 0.0152], ["Pr", 0.4721, 0.4714, 0.2472], ["O", 0.6693, 0.6106, 0.8735], ["O", 0.0179, 0.6432, 0.4383], ["Pr", 0.7195, 0.2538, 0.5028]]}, "run_times": ["r²SCAN and HSE06 on the channel's crystal in our DFT code (4 atoms): 11 s on 16 vCPUs (Intel Xeon).", "melt, quench and vibrations of the glass with PET-MAD, 6 runs (99 atoms): 1,389 to 1,573 s each on 4 vCPUs (AMD EPYC).", "r²SCAN relaxation of the glass in our DFT code, 6 runs (99 atoms): 199 to 1,887 s each on 16 vCPUs (Intel Xeon).", "levels of the glass in our DFT code, once with HSE06 and twice with dielectric-dependent PBE0, 6 runs (99 atoms): 348 to 487 s each on 16 vCPUs (Intel Xeon).", "melt and quench of the insulator on the channel with PET-MAD, 10 runs (285 atoms): 791 to 1,974 s each on 16 vCPUs (AMD EPYC, Intel Xeon).", "r²SCAN relaxation of the stack in our DFT code, 10 runs (375 atoms): 391 to 1,023 s each on 16 vCPUs (AMD EPYC, Intel Xeon)."]}